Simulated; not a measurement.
{"formula": "Ag3AuSe2", "space_group": "I4_132", "property": "point defect", "of": {"defect": "Sm on Ag's site"}, "method": {"name": "r²SCAN supercell at one k-point, searched from several starting structures in PBEsol, corrected for its size, and set against HSE06's band edges, with the 4f electrons of Sm held in the core, as many as Sm³⁺ has", "program": "VASP 6.6.1, with our DFT code for the band edges and the permittivity, and pydefect 0.10.1 for the correction", "known_error": "This sort of defect wasn't checked systematically, but donors' levels deeper than 0.1 eV were 0.4 eV from measured ones on average, and anion vacancies' 0.6 eV; any level at which the 4f shell of Sm gains or loses an electron is missing, and so is any charge that needs one; formation energies were 0.5 eV off for Schottky and Frenkel pairs, nearly all in halides, and a like calculation of neutral oxygen vacancies was 0.8 eV off."}, "notes": ["The competing phases have Sm only as trivalent, so a real phase with another valence could raise the defect's least cost.", "Only the nearest neighbours are listed, so longer bonds may be left out.", "The remaining notes are on the crystal's structure and ground state.", "r²SCAN puts Cu's and Ag's filled d levels too high, so such a compound's gap is typically 0.6 to 1.1 eV too narrow, and can close."], "caution": "Some of these results are doubtful; see the notes after them.", "values": {"host_band_gap_eV": 0.89, "stable_charges": [2, 1, 0], "further_charges_may_be_stable": true, "transition_levels": [{"charges": "+2/+1", "above_valence_band_eV": 0.86, "below_conduction_band_eV": 0.03, "kind": "shallow donor"}, {"charges": "+1/0", "above_valence_band_eV": 0.88, "below_conduction_band_eV": 0.01, "kind": "shallow donor"}], "formation_energy_with_fermi_level_at_valence_band_top_eV": {"+2": 0.33, "+1": 1.19, "0": 2.07}, "formation_energy_with_fermi_level_in_mid_gap_eV": 1.21, "growth_for_these_energies": {"favours_the_defect": "most", "chemical_potentials_from_elements_at_0_K_eV": {"Sm": -5.06, "Ag": -0.04}, "in_equilibrium_with": ["solid AgAu (structure by analogy)", "solid SmAgSe₂ from Alexandria"]}}, "structure": {"cell": {"a": 10.036}, "sites": [["Ag", "24f", 0.3708, 0, 0.25], ["Au", "8a", 0.125, 0.125, 0.125], ["Se", "16e", 0.2675, 0.2675, 0.2675]], "relaxed_in": "r²SCAN", "starting_structure": "a measured one from the Crystallography Open Database"}, "ground_state": {"method": "r²SCAN", "program": "our DFT code", "energy_above_hull_meV_per_atom": 0, "magnetic_order": "none"}, "notes_on_the_results": {"notes": ["Charges from +2 to 0 were calculated, in a supercell of 48 atoms whose images lie 10.0 Å apart. There, at one mean-value k-point, away from Γ, VASP relaxed ten defect structures with PBEsol, and then, with r²SCAN, the best at each charge that the defect held. A relaxation stops, often at its first step in the second functional, once it is predicted to gain under 4 meV more in the first or 8 meV in the second, and that gain is counted. One that runs out of steps may have up to 50 meV left. The size correction (after Kumagai and Oba) uses a static permittivity of 21, from our DFT code's perturbation theory with r²SCAN. That functional gives this crystal a direct gap of only 0.43 eV, so the permittivity is a rough one, from a coarse k-mesh that avoids the points of high symmetry.", "Aligned by the mean electrostatic potential, HSE06's valence-band top lies 0.37 eV below r²SCAN's, and its conduction-band bottom 0.12 eV above r²SCAN's, whose gap is 0.40 eV with the supercell's settings. These values leave out spin–orbit coupling, which widens the ground state's gap by 0.02 eV. Unless it is said below, a deep level stays put while those edges move, so its depth changes by that edge's shift.", "The level (+2/+1) is shallow: no deeper state of its electron was found by a search that began in PBEsol, and a hydrogen-like model with a calculated band mass of 0.2 free-electron masses binds it by roughly 0.025 eV. The level (+1/0) is shallow: no deeper state of its electron was found by a search that began in PBEsol, and a hydrogen-like model with a calculated band mass of 0.2 free-electron masses binds it by under 0.01 eV.", "At a charge of +2, it has 4 Se at 2.82 to 2.90 Å, 2 Au at 3.15 to 3.19 Å and 4 Ag at 3.26 to 3.36 Å, where Ag had 4 Se at 2.76 to 2.88 Å, 4 Ag at 3.04 to 3.11 Å and 2 Au at 3.04 Å.", "The 4f electrons of Sm are held in the core, so any band edge, level or trapping that they would bring is left out. No run was made at a negative charge, since the search stops where PBEsol shows no level of the defect's own for more electrons, so such a state isn't ruled out.", "The remaining notes are on the crystal's structure and ground state.", "The ground state's band edges weren't searched for again with spin–orbit coupling, so its gap with that may be too wide."]}, "run_times": {"this_property": ["Our DFT code, HSE06 single point, 2 runs (24 atoms, 3×3×3 k-mesh): 1.7 min each on 16 vCPUs (AMD EPYC).", "Our DFT code, r²SCAN single point with band energies (24 atoms, 32 k-points, bands at 4 k-points): 22 s on 4 vCPUs (AMD EPYC).", "Our DFT code, r²SCAN DFPT permittivity and Born charges with their ground state (24 atoms, 3×3×3 k-mesh): 12 min on 16 vCPUs (AMD EPYC).", "Our DFT code, r²SCAN DFPT Γ-point phonons with their ground state (24 atoms, 3×3×3 k-mesh): 35 min on 16 vCPUs (AMD EPYC).", "pydefect, finite-size charge corrections, 6 runs: 2 to 3 s each on 4 vCPUs (AMD EPYC), summing to 14 s.", "Its runs, timed or not, include those on the perfect crystal, and any on an element, but not those behind its hull of competing phases."]}}